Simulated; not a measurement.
{"formula": "HfCoGa", "space_group": "P-62m", "property": "surface energy and work function", "of": {"face": "(1 0 -1 0)", "terminations": ["Ga, with Co at 0.40 Å beneath it as cut", "HfCoGa, with Ga at 1.62 Å beneath it as cut"]}, "method": {"name": "r²SCAN on a slab", "program": "dft", "known_error": "In our r²SCAN tests on four faces of Fe and Ni, work functions were 0.25 to 1.0 eV too low, and Fe's mean surface energy matched measurement; other magnets' are untested."}, "notes": ["The slab was started in the crystal's magnetic order, and no other was tried at the face.", "The surface stress is rough: in our test on one face of a metal, it went from 0.8 to 1.9 N/m with the mesh and the thickness.", "The moments are sizes, for each element's outermost atoms, however deep those lie. Each is within a sphere whose radius is about 0.4 of its atom's shortest bond, so a change in that bond at the face changes the value by that alone.", "The slab's two sides differ, so its energy and stress are their means, and any pair of numbers is in the order of the terminations.", "The slab is bare and stoichiometric. A learned potential (PET-OMat) chose its cut and starting positions, from which r²SCAN relaxed it, with its middle held. A reconstruction may have been missed, and no other thickness was tried.", "The values leave out spin–orbit coupling.", "The remaining notes are on the crystal's structure and ground state.", "r²SCAN can give a metal moments that are too large, or that the real one lacks, and can choose the wrong order."], "caution": "The crystal's structure or ground state is in some doubt; see the notes after the results.", "values": {"mean_surface_energy_J_per_m2": 2.17, "work_function_eV": [4.64, 4.42], "mean_tensile_surface_stress_averaged_over_directions_N_per_m": 2.1, "outer_atoms_move_out_from_slab_middle_A": [{"Ga": 0.04}, {"Ga": 0.14, "Co": -0.08, "Hf": -0.17}], "moment_within_spheres_of_topmost_atoms_μB": [{"Co": 1.44}, {"Co": 1.3}], "their_moment_within_spheres_in_the_crystal_μB": [{"Co": 0.88}, {"Co": 0.9}]}, "structure": {"cell": {"a": 6.967, "c": 3.229}, "sites": [["Hf", "3f", 0.398, 0, 0], ["Co", "1a", 0, 0, 0], ["Co", "2d", "1/3", "2/3", 0.5], ["Ga", "3g", 0.7329, 0, 0.5]], "relaxed_in": "r²SCAN", "starting_structure": "a calculated one from the Materials Project", "slab": {"atoms": 18, "thickness_A": 12.1, "surface_cell": {"a": 3.23, "b": 6.97, "gamma": 90.0}}}, "ground_state": {"method": "r²SCAN", "program": "dft", "energy_above_hull_meV_per_atom": 0, "magnetic_order": "ferrimagnetic", "kind_of_order_is_decided_in_this_method": false}, "notes_on_the_results": {"notes": ["The cut breaks 17.8 Hf–Ga (2.93 Å), 13.3 Co–Ga (2.46 to 2.58 Å) and 13.3 Hf–Co (2.68 to 2.77 Å) bonds per nm², for the two new faces together.", "Another cut of this face gives 2.21 J/m², as the mean of its two sides.", "Another cut of this face gives 2.22 J/m².", "The remaining notes are on the crystal's structure and ground state.", "The magnetic order is undecided, since most of the net moment is that of Co spins, alone or in chains or layers, on which the other spins' couplings largely cancel, and no order was obtained that differs only in that these alternate."]}, "run_times": {"this_property": ["The learned potential PET-OMat, first guess at the structure, which DFT may not use (9 atoms): 9 s on 4 vCPUs (AMD EPYC).", "The learned potential PET-OMat, screening and relaxations of candidate slabs, 3 runs (at most 96 atoms): from 75 s (1 face) to 4.2 min (10 faces) on 16 vCPUs (AMD EPYC), summing to 7.4 min.", "r²SCAN relaxation in a fixed cell, 6 runs (spin-polarised, cell with vacuum): from 2.0 min (18 atoms, 72 k-points, 6 steps) to 13 min (45 atoms, 25 k-points, 8 steps) on 16 vCPUs (AMD EPYC), summing to 37 min.", "r²SCAN single point, 10 runs (spin-polarised): from 75 s (9 atoms, 1,496 k-points) to 18 min (45 atoms, 64 k-points, cell with vacuum) on 16 vCPUs, summing to 50 min.", "r²SCAN single point (9 atoms, 1,792 k-points, spin-polarised): 10 s on one H100 GPU.", "Together these used 25 vCPU-hours and 10 s of an H100.", "These runs were for 6 cuts of its faces together."]}}